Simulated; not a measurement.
{"formula": "CdNi2AsO6", "space_group": "P1", "property": "relaxed structure and formation energy", "method": {"name": "r²SCAN+U (U = 2.4 eV on Ni)", "program": "dft", "known_error": "On oxides and halides with a U in our tests, it missed measured formation enthalpies by 0.03 eV per atom and volumes by 1% on average. Its competing phases and elements may have used any of our builds. Put on one zero, their energies agreed within 0.13 meV per atom in nine of ten, but about one magnetic run in fifty ended in another state."}, "notes": ["A learned potential took the relaxation's first steps, and DFT finished it. No distortion of lower symmetry was looked for, except any that an order of spins or orbitals brings, so the crystal may be unstable against one.", "The hull is built from a list of measured and predicted phases of these elements, in the same method. Most of those were relaxed by a learned potential and then loosely by DFT, which in a few left the potential's cell as it was.", "The energies of the metals with a U, and of O₂, F₂ and Cl₂, each have a shift that is fitted to measured formation enthalpies.", "A label such as Ni1 counts that element's sites, in the structure's order.", "The formation energy is relative to hcp Cd, Ni's fitted energy, black As (not its usual form) and O₂'s fitted energy.", "Our list of phases has no other structure of this formula, so none was compared.", "Its gap is called direct or indirect in the zone of the magnetic cell, which is twice as large as the crystal's primitive cell and folds its bands.", "In our tests on oxides of divalent Mn or Ni, the gap in r²SCAN with a U was mostly too narrow, by up to 1.8 eV.", "r²SCAN+U can choose the wrong magnetic order, or give one to a crystal that really has none."], "caution": "Some of these results are doubtful; see the notes after them.", "values": {"formation_energy_eV_per_atom": -1.269, "energy_above_hull_meV_per_atom": 73, "band_gap_eV": 0.76, "gap_is_direct": false, "least_direct_gap_eV": 0.79, "density_g_per_cm3": 6.43, "volume_Å3_per_atom": 10.35, "magnetic_order": "antiferromagnetic", "kind_of_order_is_decided_in_this_method": true, "net_moment_μB_per_formula_unit": 0.0, "dimensions_of_bonding": 3, "is_polar": true, "nearest_neighbours_Å": {"As–O": 1.79, "Ni–O": 1.87, "Cd–O": 2.15}, "neighbours": {"Cd": "6 O at 2.15 to 2.51 Å [CdO₆ octahedron, uneven bonds, angles 70 to 109°]", "Ni1": "6 O at 2.02 to 2.18 Å [NiO₆ octahedron, angles 70 to 101°]", "Ni2": "6 O at 1.87 to 2.14 Å [NiO₆ octahedron, uneven bonds, angles 76 to 98°]", "As": "6 O at 1.79 to 1.89 Å [AsO₆ octahedron, angles 80 to 99°]", "O1 and O5": "1 As at 1.88 to 1.89 Å, 2 Ni (1 at 1.87 to 1.91 and 1 at 2.15 to 2.18 Å) and 1 Cd at 2.16 to 2.17 Å", "O2, O3 and O4": "1 As at 1.79 to 1.86 Å, 2 Ni at 1.94 to 2.14 Å and 1 Cd at 2.15 to 2.41 Å", "O6": "1 As at 1.86 Å, 2 Ni at 1.96 and 2.05 Å and 1 Cd at 2.51 Å"}, "shortest_distances_of_other_pairs_Å": {"Cd–Ni": 2.92, "Ni–Ni": 3.54}, "lowest_mixture_of_other_formulas": [{"formula": "Cd3(AsO4)2", "space_group": "P2_1/c", "share_of_atoms": 0.433, "formation_energy_eV_per_atom": -1.52, "structure_is_from": "the Materials Project"}, {"formula": "Ni17O4(AsO6)2(AsO4)4", "space_group": "P2_1/c", "share_of_atoms": 0.306, "formation_energy_eV_per_atom": -1.373, "structure_is_from": "the Materials Project"}, {"formula": "Ni7O8", "space_group": "Fm-3m", "share_of_atoms": 0.226, "formation_energy_eV_per_atom": -1.166, "structure_is_from": "our own calculations"}, {"formula": "O2", "share_of_atoms": 0.035}], "energy_above_that_mixture_meV_per_atom": 73}, "structure": {"cell": {"a": 4.978, "b": 5.039, "c": 5.472, "alpha": 63.04, "beta": 89.95, "gamma": 61.6}, "sites": [["Cd", "1a", 0, 0, 0], ["Ni", "1a", 0.2782, 0.4518, 0.8308], ["Ni", "1a", 0.7886, 0.4223, 0.3792], ["As", "1a", 0.4754, 0.0483, 0.4279], ["O", "1a", 0.0909, 0.4762, 0.1796], ["O", "1a", 0.2283, 0.9282, 0.6293], ["O", "1a", 0.4342, 0.9362, 0.1605], ["O", "1a", 0.564, 0.2348, 0.6194], ["O", "1a", 0.6561, 0.2718, 0.1758], ["O", "1a", 0.8481, 0.6041, 0.6115]], "relaxed_in": "r²SCAN+U (U = 2.4 eV on Ni)", "before_relaxation": {"source": "a calculated one from the Alexandria database", "space_group": "P1", "cell": {"a": 5.072, "b": 5.118, "c": 5.55, "alpha": 62.75, "beta": 89.97, "gamma": 61.41}, "sites": [["Cd", "1a", 0, 0, 0], ["Ni", "1a", 0.2767, 0.4535, 0.8255], ["Ni", "1a", 0.7885, 0.4228, 0.3737], ["As", "1a", 0.4743, 0.0482, 0.4258], ["O", "1a", 0.0899, 0.4775, 0.1724], ["O", "1a", 0.2248, 0.9292, 0.6259], ["O", "1a", 0.4333, 0.9364, 0.1576], ["O", "1a", 0.5627, 0.233, 0.6175], ["O", "1a", 0.6502, 0.2736, 0.1695], ["O", "1a", 0.8482, 0.6018, 0.6109]]}}, "notes_on_the_results": {"notes": ["Through its 6 O, Cd shares a face with 1 Ni, edges with 3 Ni, and corners with 3 Ni and 6 As. Through its 6 O, Ni1 shares a face with 1 As, edges with 3 Cd, and corners with 6 Ni (Ni–O–Ni 125 to 147°) and 3 As. Through its 6 O, Ni2 shares a face with 1 Cd, edges with 3 As, and corners with 3 Cd and 6 Ni (Ni–O–Ni 125 to 147°). Through its 6 O, As shares a face with 1 Ni, edges with 3 Ni, and corners with 6 Cd and 3 Ni.", "Occupations of the d shells' natural orbitals, out of 1 for each spin, with U = 2.4 eV on Ni: Ni1, majority 1.00 × 2, 0.99 × 2, 0.98 and minority 1.00 × 2, 0.99, 0.16, 0.13; Ni2, majority 1.00 × 3, 0.99, 0.66 and minority 1.00, 0.99 × 2, 0.31, 0.23.", "The electrons with a U may settle in several states, and this is the lowest that a search found in this cell."]}, "run_times": {"relaxation_and_ground_state": ["The learned potential PET-OMat, first guess at the structure, which DFT may not use (10 atoms): 15 s on 4 vCPUs (AMD EPYC).", "r²SCAN+U single point, 14 runs: from 17 s (20 atoms, 24 k-points, spin-polarised, light settings) to 51 s (10 atoms, 144 k-points, spin-polarised, light settings) on 4 vCPUs (Intel Xeon), summing to 8.7 min.", "r²SCAN+U single point, 16 runs (spin-polarised): from 8 s (20 atoms, 72 k-points, light settings) to 56 s (20 atoms, 192 k-points) on 16 vCPUs, summing to 4.9 min.", "r²SCAN+U search for the lowest filling of the orbitals, 3 runs (spin-polarised, light settings): from 36 s (10 atoms, 3×3×3 k-mesh) to 43 s (20 atoms, 18 k-points) on 4 vCPUs (Intel Xeon), summing to 2.0 min.", "r²SCAN+U relaxation, 4 runs (spin-polarised): from 21 s (20 atoms, 90 k-points, 7 steps) to 50 s (10 atoms, 384 k-points, 2 steps) on 16 vCPUs, summing to 2.7 min.", "r²SCAN+U single point with band energies, 3 runs (20 atoms, 192 k-points, spin-polarised): from 20 s (bands at 15 k-points) to 1.9 min (bands at 306 k-points) on 16 vCPUs, summing to 3.3 min.", "Together these used 3.6 vCPU-hours."]}}